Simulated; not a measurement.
{"formula": "VAu8", "space_group": "I4/mmm", "property": "plasma frequency and Fermi velocity", "method": {"name": "r²SCAN", "program": "The DFT code and BoltzTraP2 26.3.1", "known_error": "In our tests on 28 metals, its plasma frequencies missed the measured ones by 13% in the median and were mostly too high, most of all in the magnets Fe and FeSn, at 1.7 and 2.6 times the measured."}, "notes": ["BoltzTraP2 interpolated the bands from 4181 irreducible k-points. The sums over the Fermi surface are at 300 K, without spin–orbit coupling, averaged over magnetic domains. The plasma frequency is Drude's, unscreened. All electrons are taken to have one mean free path λ, which isn't calculated. Correlations that make electrons heavier are left out.", "These are the figures of the magnetic order that is given, and can change much with that order.", "The remaining notes are on the crystal's structure and ground state.", "r²SCAN can give a metal moments that are too large, or that the real one lacks, and can choose the wrong order."], "caution": "The crystal's structure or ground state is in some doubt; see the notes after the results.", "values": {"plasma_frequency_eV": 3.75, "rms_fermi_velocity_1e5_m_per_s": 4.36, "resistivity_times_mean_free_path_1e-16_ohm_m2": 17.6, "lowest_plasma_frequency_eV": 3.53, "highest_plasma_frequency_eV": 4.15, "resistivity_times_mean_free_path_along_best_axis_1e-16_ohm_m2": 14.1, "resistivity_times_mean_free_path_along_worst_axis_1e-16_ohm_m2": 20.2}, "structure": {"cell": {"a": 8.854, "c": 3.989}, "sites": [["V", "2a", 0, 0, 0], ["Au", "8h", 0.3377, 0.3377, 0], ["Au", "8i", 0.33, 0, 0]], "relaxed_in": "r²SCAN", "starting_structure": "a calculated one, made by putting other elements into a structure from the Materials Project or the Crystallography Open Database and relaxing it with the learned potential PET-OMat"}, "ground_state": {"method": "r²SCAN", "program": "dft", "energy_above_hull_meV_per_atom": 40, "magnetic_order": "antiferromagnetic", "kind_of_order_is_decided_in_this_method": false}, "notes_on_the_results": {"notes": ["The plasma frequency is 3.53 eV in the ab plane and 4.15 along c, with a root mean square of 3.75. On their own k-mesh, these sums have 0.49 states per eV and atom at the Fermi level.", "The resistivity times λ is 20.2 × 10⁻¹⁶ Ω m² in the ab plane and 14.1 along c, with a harmonic mean of 17.6.", "The remaining notes are on the crystal's structure and ground state.", "The magnetic order is undecided, since the lowest states are too close to rank with confidence."]}, "run_times": {"this_property": ["r²SCAN single point with band energies, 31 runs (18 atoms, 320 k-points, spin-polarised): from 70 s (bands at 72 k-points) to 2.4 min (bands at 299 k-points) on 16 vCPUs (AMD EPYC), summing to 58 min.", "BoltzTraP2, band interpolation and Boltzmann transport, 4 runs (18 atoms, 14 bands): from 4 s (72 irreducible k-points) to 15 s (1,482 irreducible k-points) on 4 vCPUs (AMD EPYC), summing to 30 s.", "BoltzTraP2, band interpolation and Boltzmann transport (18 atoms, 14 bands, 4,181 irreducible k-points): 48 s on 32 vCPUs (Intel Xeon).", "Together these used 16 vCPU-hours."]}}